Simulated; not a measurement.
{"formula": "Pd2PtGa", "space_group": "Fmmm", "property": "electric field gradients and quadrupole couplings", "method": {"name": "r²SCAN", "program": "our DFT code", "known_error": "These runs use's own PAW data, which differ from the ground state's."}, "notes": ["The gradients are for atoms at rest. Vzz is the tensor's principal value of largest size. A coupling is the size of eQVzz/h, for the isotope's tabulated quadrupole moment Q (Stone, IAEA, INDC(NDS)-0833, 2021). A site's number counts its element's sites in the structure's order.", "Spin–orbit coupling is left out, which can move the gradients at and beside Pt. In our tests it moved some heavy elements' by next to nothing, and Bi's in Bi₂Se₃ by over half.", "We haven't compared a gradient at Pt with measurement, so the known error doesn't cover it."], "caution": "Some of these results are doubtful; see the notes after them.", "values": {"sites": {"Pd1": {"Vzz_1e21_V_per_m2": -7.28, "asymmetry": 0.01, "isotope": "105Pd", "quadrupole_coupling_size_MHz": 116, "highest_NQR_line_MHz": 34.9}, "Pd2": {"Vzz_1e21_V_per_m2": -3.68, "asymmetry": 0.95, "isotope": "105Pd", "quadrupole_coupling_size_MHz": 58.7, "highest_NQR_line_MHz": 15.7}, "Pt": {"Vzz_1e21_V_per_m2": -5.66, "asymmetry": 0.61, "Vzz_axis": "along b"}, "Ga": {"Vzz_1e21_V_per_m2": -5.27, "asymmetry": 0.01, "isotope": "69Ga", "quadrupole_coupling_size_MHz": 21.8, "highest_NQR_line_MHz": 10.9}}}, "structure": {"cell": {"a": 7.436, "b": 7.727, "c": 8.269}, "sites": [["Pd", "8f", 0.25, 0.25, 0.25], ["Pd", "8h", 0, 0.1921, 0], ["Pt", "8g", 0.3105, 0, 0], ["Ga", "8i", 0, 0, 0.2457]], "relaxed_in": "r²SCAN", "starting_structure": "a calculated one from the Alexandria database"}, "ground_state": {"method": "r²SCAN", "program": "our DFT code", "energy_above_hull_meV_per_atom": 8, "magnetic_order": "none"}, "notes_on_the_results": {"notes": ["By Löwdin's projections in our DFT code, Pt's d orbitals hold 9.03 electrons, and dxy + dx²−y² − (dxz + dyz)/2 − dz² is −0.07, with z along the axis of Vzz. These counts move charge from anions to cations, so they compare only between sites with like neighbours, and to about 0.03 electron. A positive imbalance makes Vzz more positive, but uneven p orbitals, which aren't counted, often outweigh it.", "The gradient at Pd1, Pd2 and Pt is what is left of large parts that cancel. In our repeats of gradients over 0.3 × 10²¹ V/m² that passed our other checks, our DFT code's and VASP's sizes differed by over a quarter at 3 of 36 sites of Pd.", "At Pd1, Pd2 and Ga, a coarser mesh of k-points may change the gradient by up to a quarter, or by 0.04 × 10²¹ V/m² where it is small.", "Where the asymmetry is near 1, Vzz's sign and axis say little."]}, "run_times": {"this_property": ["Our DFT code, r²SCAN single point with electric field gradients (8 atoms, 15×15×15 k-mesh): 2.0 min on 4 vCPUs (Intel Xeon).", "Our DFT code, r²SCAN single point with electric field gradients on a coarser k-mesh as a check (8 atoms, 12×12×12 k-mesh): 90 s on 4 vCPUs (Intel Xeon).", "Our DFT code, r²SCAN single point (8 atoms, 9×9×9 k-mesh): 33 s on 4 vCPUs (AMD EPYC).", "Together these used 16 vCPU-minutes."]}}